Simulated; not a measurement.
{"formula": "Ba2Rh2GeSi", "space_group": "P4mm", "property": "magnetic moments under pressure", "method": {"name": "r²SCAN+rVV10, from cells of slightly less and more volume with the shape and atoms relaxed, at 0 K", "program": "dft", "known_error": "In our tests of r²SCAN on three strongly magnetic metals, the net moment's fall with pressure was within 12% of the measured one in two of them, but three times too small in YFe₂, and in 29 crystals whose d ln m/d ln V was 1 or more, another meta-GGA found no magnetic order in half, and typically differed by a factor of two in the rest."}, "notes": ["Its molecules, chains or layers are only weakly bound to one another, so the modulus, and any slope per GPa, is rough."], "caution": "The crystal's structure or ground state is in some doubt; see the notes after the results.", "structure": {"cell": {"a": 4.137, "c": 9.772}, "sites": [["Ba", "1a", 0, 0, 0], ["Ba", "1b", 0.5, 0.5, 0.4108], ["Rh", "2c", 0.5, 0, 0.7093], ["Ge", "1a", 0, 0, 0.5738], ["Si", "1b", 0.5, 0.5, 0.8258]], "relaxed_in": "r²SCAN+rVV10", "starting_structure": "a calculated one from the Open Quantum Materials Database"}, "values": {"log_moment_slope_with_log_volume": -2.05, "hydrostatic_bulk_modulus_GPa": 26.4}, "ground_state": {"method": "r²SCAN+rVV10", "program": "dft", "energy_above_hull_meV_per_atom": 0, "magnetic_order": "ferromagnetic", "kind_of_order_is_decided_in_this_method": false}, "notes_on_the_results": {"notes": ["With 2% less and more volume (steps of 0.02 in ln V), and the shape and atoms relaxed, in the same magnetic order, the pressure changes by +0.56 and −0.50 GPa, which is a bulk modulus of 26.4 GPa. Each 1% of volume changes a by 0.10% and c by 0.79%.", "The integral of the spin density's size, which is 0.12 μB per atom, changes by +3.82% when squeezed and by −4.39% when stretched, so d ln m/d ln V is −2.05. The net moment changes by +0.028 and −0.032 μB per formula unit.", "The remaining notes are on the crystal's structure and ground state.", "The magnetic order is undecided, since a rougher run with opposed spins, which are slight within the atomic spheres, ended near or below parallel spins and wasn't followed up. DFT often gives a metal weak moments that the real one lacks, so this one's may not be real."]}, "run_times": {"this_property": ["r²SCAN+rVV10 relaxation in a fixed cell, 5 runs (6 atoms, 576 k-points, spin-polarised): from 16 s (1 step) to 42 s (4 steps) on 16 vCPUs (AMD EPYC), summing to 2.4 min."]}}